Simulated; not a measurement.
{"formula": "ZnSnP2", "space_group": "I-42d", "property": "a first look at the mean thermal expansion and, from orthorhombic up, each axis's", "method": {"name": "quasi-harmonic phonons in a learned potential, starting from the crystal as relaxed in r²SCAN", "program": "the learned potential PET-MAD", "settings": {"potential": "PET-MAD"}, "run_in": "PET-MAD", "by_quantity": ["bulk modulus: PET-MAD, Reuss's bound at 300 K, on a structure that the potential relaxed and DFT didn't", "Grüneisen parameter: PET-MAD, quasi-harmonic to first order, on a structure that the potential relaxed and DFT didn't, at 300 K", "heat capacity: PET-MAD, quasi-harmonic to first order, at constant pressure, on a structure that the potential relaxed and DFT didn't, at 300 K", "linear thermal expansion: PET-MAD, quasi-harmonic to first order, on a structure that the potential relaxed and DFT didn't, at 300 K; a mean over directions", "mean linear thermal expansion: PET-MAD, quasi-harmonic to first order, on a structure that the potential relaxed and DFT didn't; a mean over directions"], "in_general": "The potential, not DFT, relaxes the crystal, whose phonons are calculated with it pulled and pushed. Grüneisen's relation gives the expansion, at the volume of 0 K. A potential's phonons can change erratically with strain. Which axis expands most is often wrong. The potential gives the forces and stresses. Our own scripts relax the crystal and take its compliance and force constants by finite differences, phonopy interpolates those, and the scripts sum over the modes.", "caveats": ["This first-order formula was chosen here over the full quasi-harmonic one because it matched measured expansions better, and this crystal may have been among those compared."]}, "caution": "Some of these results are doubtful; see the notes after them.", "structure": {"cell": {"a": 5.651, "c": 11.324}, "sites": [["Zn", "4a", 0, 0, 0], ["Sn", "4b", 0, 0, 0.5], ["P", "8d", 0.2283, 0.25, 0.125]], "relaxed_in": "r²SCAN", "starting_structure": "a calculated one from the Materials Project"}, "values": {"mean_linear_thermal_expansion_at_300_K_by_a_learned_potential_in_10⁻⁶/K": 6.2, "mean_linear_thermal_expansion_from_300_to_1000_K_by_a_learned_potential_in_10⁻⁶/K": 6.9, "mean_Grüneisen_parameter_at_300_K_by_a_learned_potential": 0.73, "thermal_pressure_coefficient_at_300_K_by_a_learned_potential_in_MPa/K": 1.2, "Reuss_bulk_modulus_at_300_K_by_a_learned_potential_in_GPa": "64.3 (and 65.8 at 0 K without vibrations)", "heat_capacity_at_constant_pressure_at_300_K_by_a_learned_potential_in_J/(K·mol_of_atoms)": 22.6, "thermal_expansion_along_a_at_300_K_by_a_learned_potential_in_10⁻⁶/K": 7.2, "thermal_expansion_along_b_at_300_K_by_a_learned_potential_in_10⁻⁶/K": 7.2, "thermal_expansion_along_c_at_300_K_by_a_learned_potential_in_10⁻⁶/K": 4.0}, "notes_on_the_results": {"notes": ["Thermal expansion, quasi-harmonic to first order, in the learned potential PET-MAD, which learned r²SCAN. The potential itself relaxed the crystal, to 22.68 Å³ per atom, and every value here is for that structure, which DFT didn't relax. The phonons are on a dense mesh, with the crystal pulled and pushed a little. The axes are those of its cell in I-42d, with a = 5.66 and c = 11.34 Å. The values along them are very unsure: the length of our pulls alone can part two equivalent directions by 10 × 10⁻⁶/K, as it did when hcp Zr was treated as orthorhombic. It leaves out electrons, spins, defects, melting and other changes of phase, and any anharmonicity beyond the modes' shift with strain.", "At 300 K the mean linear coefficient is 6.2 × 10⁻⁶/K: 7.2 across c and 4.0 along c. The mean coefficient is 2.0 at 100 K, 5.1 at 200 K, 6.6 at 400 K, 6.8 at 500 K, 7.0 at 700 K, 7.1 at 1000 K and 7.2 at 1300 K, and averages 6.9 from 300 to 1000 K. The modes and the stiffness are kept as at 0 K, so a real crystal's coefficient usually rises further when hot.", "At 300 K the coefficient is the mean Grüneisen parameter, 0.73, times the heat capacity, 1.64 J/(K cm³), over three times the bulk modulus, 64.9 GPa by Reuss's bound, all at the volume that zero-point motion gives at 0 K. The first two multiply to the thermal pressure coefficient, by which the pressure rises at fixed volume: 1.20 MPa/K.", "The lower half of the modes, at 109 cm⁻¹ on average and with 43% of their kinetic energy on Sn, have a Grüneisen parameter of 0.24, and add 1.1 × 10⁻⁶/K to the mean coefficient. For the upper half (315 cm⁻¹, 86% on P) those are 1.31 and 5.1.", "If the cell were held, the thermal pressure would grow by 1.24 across c and 1.10 along c, in MPa/K. The compliances that turn that into strain, at the volume of 0 K, are S₁₁ + S₁₂ = 10.3, S₁₃ = −5.09 and S₃₃ = 15.1 per TPa.", "Zero-point motion changes the static crystal's volume by +0.46%, and warming to 300 K by a further +0.30%. That takes the bulk modulus from the static crystal's 65.8 GPa to 64.3. The heat capacity at 300 K is 22.5 J/(K·mol of atoms) at constant volume, and 22.6 at constant pressure."], "on_the_method": {"caveats": ["The phonons are on a dense mesh, with the crystal pulled and pushed a little. The axes are those of its cell in I-42d, with a = 5.66 and c = 11.34 Å. The values along them are very unsure: the length of our pulls alone can part two equivalent directions by 10 × 10⁻⁶/K, as it did when hcp Zr was treated as orthorhombic. It leaves out electrons, spins, defects, melting and other changes of phase, and any anharmonicity beyond the modes' shift with strain."]}}, "run_times": {"this_calculation": ["The learned potential PET-MAD, relaxation (8 atoms): 17 s on 4 vCPUs (AMD EPYC).", "The learned potential PET-MAD, relaxation, and quasi-harmonic phonons in supercells (8-atom unit cell): 2.9 min on 4 vCPUs (AMD EPYC).", "Together these used 13 vCPU-minutes."]}}